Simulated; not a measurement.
{"series": "on amorphous SiO₂ with 4.1 OH per nm²: first MCl₃ binds at O–H and loses Cl as HCl; then the grafted group loses Cl as HCl to another O–H; and in this step H₂O replaces the grafted group's Cl with OH, releasing HCl", "what_changes": "the central atom M", "about": "These values are gathered from the members' own records, and the series may have further members that aren't given here. A pair of members is compared in the methods that have both. The methods disagree on it if two put it in opposite orders, each by more than any stated margin, and it's otherwise too close to tell if one is within that margin. Signs are counted likewise. A percentage is null where the mean size is within the margin. Agreement between methods doesn't show that they're right.", "quantities": [{"quantity": "the largest rise on the whole way from the reactants to the products, any desorption included, in eV", "methods_and_checks": ["Plane-wave PAW DFT on slabs in VASP 6.6.1, with no zero-point terms. A learned potential proposed the structures, r²SCAN+rVV10 converged them, and any other method is a single point on those. This sort of step missed our check against measurements. Against 4 measured apparent activation energies, of silanes with silica's OH and of water with Al–CH₃, with zero-point terms added, r²SCAN+rVV10 was off by 0.27 eV on average (31% of their mean size), and too low in 2. On the same structures the error was 0.26 eV (30%) in HSE06-D3(BJ), 0.28 eV (33%) in rev-vdW-DF2, 0.48 eV (56%) in RPBE. Of 5 differences over 0.3 eV between those cases, r²SCAN+rVV10 had the right sign in 3, and was off by 0.45 eV (55%) on average. One reference was measured in supercritical CO₂, and one is our slope through two measured rates. No barrier of a metal precursor, or on a nitride, was checked. As a rough test of energies, one molecule's ligand exchanges in r²SCAN+rVV10 released this share of a whole cycle's measured heat, which includes the film's condensation: 72% for Al₂O₃. These checks, and any counts of repeated searches, are from calculations in our DFT code, another code. On our DFT code's structures for 81 cases, VASP's barriers and energies differed from that code's by a mean 0.016 eV in r²SCAN+rVV10 (1.4% of their mean size), by 0.009 eV or less in HSE06-D3(BJ) and RPBE (under 1%), and by 0.031 eV in rev-vdW-DF2 (3%). In the 38 quickest of 64 cases that were repeated whole, r²SCAN+rVV10's values differed by a median 0.013 eV (1%). But three of those searches ended with another path or site, and had values up to fourfold, or 1.5 eV, apart. RPBE has no dispersion term, so can put a state that dispersion binds, as it does a large adsorbed molecule, far too high. The methods' agreement is therefore also counted without it. A value “on a cluster” is a hybrid's on the slab, corrected to the named method on a cluster that is cut from it, and so isn't independent of that hybrid's."], "members": [{"member": "Al", "note": "No saddle was found. Its own record lists a doubt. Its first exchange was kept to paired silanols, and so may be at another site than that exchange's own record has. It lies at whichever site of one amorphous patch its own search chose, so a difference from another member can be that of their sites.", "r²SCAN+rVV10": 1.93, "CCSD(T) on a cluster": 1.79, "HSE06-D3(BJ)": 1.86, "rev-vdW-DF2": 1.74, "RPBE": 1.0, "ωB97M-V on a cluster": 1.83}, {"member": "B", "note": "Its first exchange was kept to paired silanols, and so may be at another site than that exchange's own record has. It lies at whichever site of one amorphous patch its own search chose, so a difference from another member can be that of their sites.", "r²SCAN+rVV10": 0.39, "HSE06-D3(BJ)": 0.47, "rev-vdW-DF2": 0.38, "RPBE": 0.87, "ωB97M-V on a cluster": 0.54}], "agreement": {"margin": 0.03, "all methods but CCSD(T) on a cluster and RPBE and ωB97M-V on a cluster": {"on_each_member's_sign": {"agree": 2, "disagree": 0}, "on_each_pair's_order": {"agree": 1, "disagree": 0}}, "all methods": {"on_each_member's_sign": {"agree": 2, "disagree": 0}, "on_each_pair's_order": {"agree": 1, "disagree": 0}}, "HSE06-D3(BJ) against r²SCAN+rVV10": {"on_each_member's_sign": {"agree": 2, "disagree": 0}, "on_each_pair's_order": {"agree": 1, "disagree": 0}, "mean_difference": 0.005, "mean_absolute_difference_as_percent_of_the_mean_size": 6.5, "mean_absolute_difference_in_changes_between_members_as_percent_of_their_mean_size": 9.7}, "rev-vdW-DF2 against r²SCAN+rVV10": {"on_each_member's_sign": {"agree": 2, "disagree": 0}, "on_each_pair's_order": {"agree": 1, "disagree": 0}, "mean_difference": -0.1, "mean_absolute_difference_as_percent_of_the_mean_size": 8.6, "mean_absolute_difference_in_changes_between_members_as_percent_of_their_mean_size": 11.7}, "RPBE against r²SCAN+rVV10": {"on_each_member's_sign": {"agree": 2, "disagree": 0}, "on_each_pair's_order": {"agree": 1, "disagree": 0}, "mean_difference": -0.225, "mean_absolute_difference_as_percent_of_the_mean_size": 60.8, "mean_absolute_difference_in_changes_between_members_as_percent_of_their_mean_size": 91.6}, "ωB97M-V on a cluster against r²SCAN+rVV10": {"on_each_member's_sign": {"agree": 2, "disagree": 0}, "on_each_pair's_order": {"agree": 1, "disagree": 0}, "mean_difference": 0.025, "mean_absolute_difference_as_percent_of_the_mean_size": 10.8, "mean_absolute_difference_in_changes_between_members_as_percent_of_their_mean_size": 16.2}}}, {"quantity": "the adsorption energy, in eV", "methods_and_checks": ["Plane-wave PAW DFT on slabs in VASP 6.6.1, with no zero-point terms. A learned potential proposed the structures, r²SCAN+rVV10 converged them, and any other method is a single point on those. This sort of step missed our check against measurements. Against 4 measured apparent activation energies, of silanes with silica's OH and of water with Al–CH₃, with zero-point terms added, r²SCAN+rVV10 was off by 0.27 eV on average (31% of their mean size), and too low in 2. On the same structures the error was 0.26 eV (30%) in HSE06-D3(BJ), 0.28 eV (33%) in rev-vdW-DF2, 0.48 eV (56%) in RPBE. Of 5 differences over 0.3 eV between those cases, r²SCAN+rVV10 had the right sign in 3, and was off by 0.45 eV (55%) on average. One reference was measured in supercritical CO₂, and one is our slope through two measured rates. No barrier of a metal precursor, or on a nitride, was checked. As a rough test of energies, one molecule's ligand exchanges in r²SCAN+rVV10 released this share of a whole cycle's measured heat, which includes the film's condensation: 72% for Al₂O₃. These checks, and any counts of repeated searches, are from calculations in our DFT code, another code. On our DFT code's structures for 81 cases, VASP's barriers and energies differed from that code's by a mean 0.016 eV in r²SCAN+rVV10 (1.4% of their mean size), by 0.009 eV or less in HSE06-D3(BJ) and RPBE (under 1%), and by 0.031 eV in rev-vdW-DF2 (3%). In the 38 quickest of 64 cases that were repeated whole, r²SCAN+rVV10's values differed by a median 0.013 eV (1%). But three of those searches ended with another path or site, and had values up to fourfold, or 1.5 eV, apart. RPBE has no dispersion term, so can put a state that dispersion binds, as it does a large adsorbed molecule, far too high. The methods' agreement is therefore also counted without it. A value “on a cluster” is a hybrid's on the slab, corrected to the named method on a cluster that is cut from it, and so isn't independent of that hybrid's."], "members": [{"member": "Al", "note": "Its own record lists a doubt. In its adsorbed state a bond of the surface's own has already changed. Its first exchange was kept to paired silanols, and so may be at another site than that exchange's own record has. It lies at whichever site of one amorphous patch its own search chose, so a difference from another member can be that of their sites.", "r²SCAN+rVV10": -1.44, "CCSD(T) on a cluster": -1.28, "HSE06-D3(BJ)": -1.35, "rev-vdW-DF2": -1.28, "RPBE": -0.52, "ωB97M-V on a cluster": -1.32}, {"member": "B", "note": "Its first exchange was kept to paired silanols, and so may be at another site than that exchange's own record has. It lies at whichever site of one amorphous patch its own search chose, so a difference from another member can be that of their sites.", "r²SCAN+rVV10": -0.54, "HSE06-D3(BJ)": -0.4, "rev-vdW-DF2": -0.43, "RPBE": 0.37, "ωB97M-V on a cluster": -0.42}], "agreement": {"margin": 0.03, "all methods but CCSD(T) on a cluster and RPBE and ωB97M-V on a cluster": {"on_each_member's_sign": {"agree": 2, "disagree": 0}, "on_each_pair's_order": {"agree": 1, "disagree": 0}}, "all methods": {"on_each_member's_sign": {"agree": 1, "disagree": 1}, "on_each_pair's_order": {"agree": 1, "disagree": 0}}, "HSE06-D3(BJ) against r²SCAN+rVV10": {"on_each_member's_sign": {"agree": 2, "disagree": 0}, "on_each_pair's_order": {"agree": 1, "disagree": 0}, "mean_difference": 0.115, "mean_absolute_difference_as_percent_of_the_mean_size": 11.6, "mean_absolute_difference_in_changes_between_members_as_percent_of_their_mean_size": 5.6}, "rev-vdW-DF2 against r²SCAN+rVV10": {"on_each_member's_sign": {"agree": 2, "disagree": 0}, "on_each_pair's_order": {"agree": 1, "disagree": 0}, "mean_difference": 0.135, "mean_absolute_difference_as_percent_of_the_mean_size": 13.6, "mean_absolute_difference_in_changes_between_members_as_percent_of_their_mean_size": 5.6}, "RPBE against r²SCAN+rVV10": {"on_each_member's_sign": {"agree": 1, "disagree": 1}, "on_each_pair's_order": {"agree": 1, "disagree": 0}, "mean_difference": 0.915, "mean_absolute_difference_as_percent_of_the_mean_size": 92.4, "mean_absolute_difference_in_changes_between_members_as_percent_of_their_mean_size": 1.1}, "ωB97M-V on a cluster against r²SCAN+rVV10": {"on_each_member's_sign": {"agree": 2, "disagree": 0}, "on_each_pair's_order": {"agree": 1, "disagree": 0}, "mean_difference": 0.12, "mean_absolute_difference_as_percent_of_the_mean_size": 12.1, "mean_absolute_difference_in_changes_between_members_as_percent_of_their_mean_size": 0.0}}}, {"quantity": "the reaction energy, in eV", "methods_and_checks": ["Plane-wave PAW DFT on slabs in VASP 6.6.1, with no zero-point terms. A learned potential proposed the structures, r²SCAN+rVV10 converged them, and any other method is a single point on those. This sort of step missed our check against measurements. Against 4 measured apparent activation energies, of silanes with silica's OH and of water with Al–CH₃, with zero-point terms added, r²SCAN+rVV10 was off by 0.27 eV on average (31% of their mean size), and too low in 2. On the same structures the error was 0.26 eV (30%) in HSE06-D3(BJ), 0.28 eV (33%) in rev-vdW-DF2, 0.48 eV (56%) in RPBE. Of 5 differences over 0.3 eV between those cases, r²SCAN+rVV10 had the right sign in 3, and was off by 0.45 eV (55%) on average. One reference was measured in supercritical CO₂, and one is our slope through two measured rates. No barrier of a metal precursor, or on a nitride, was checked. As a rough test of energies, one molecule's ligand exchanges in r²SCAN+rVV10 released this share of a whole cycle's measured heat, which includes the film's condensation: 72% for Al₂O₃. These checks, and any counts of repeated searches, are from calculations in our DFT code, another code. On our DFT code's structures for 81 cases, VASP's barriers and energies differed from that code's by a mean 0.016 eV in r²SCAN+rVV10 (1.4% of their mean size), by 0.009 eV or less in HSE06-D3(BJ) and RPBE (under 1%), and by 0.031 eV in rev-vdW-DF2 (3%). In the 38 quickest of 64 cases that were repeated whole, r²SCAN+rVV10's values differed by a median 0.013 eV (1%). But three of those searches ended with another path or site, and had values up to fourfold, or 1.5 eV, apart. RPBE has no dispersion term, so can put a state that dispersion binds, as it does a large adsorbed molecule, far too high. The methods' agreement is therefore also counted without it. A value “on a cluster” is a hybrid's on the slab, corrected to the named method on a cluster that is cut from it, and so isn't independent of that hybrid's."], "members": [{"member": "Al", "note": "Its own record lists a doubt. Its first exchange was kept to paired silanols, and so may be at another site than that exchange's own record has. It lies at whichever site of one amorphous patch its own search chose, so a difference from another member can be that of their sites.", "r²SCAN+rVV10": 0.22, "HSE06-D3(BJ)": 0.32, "rev-vdW-DF2": 0.22, "RPBE": 0.31}, {"member": "B", "note": "Its first exchange was kept to paired silanols, and so may be at another site than that exchange's own record has. It lies at whichever site of one amorphous patch its own search chose, so a difference from another member can be that of their sites.", "r²SCAN+rVV10": -0.77, "HSE06-D3(BJ)": -0.7, "rev-vdW-DF2": -0.72, "RPBE": -0.61}], "agreement": {"margin": 0.03, "all methods but RPBE": {"on_each_member's_sign": {"agree": 2, "disagree": 0}, "on_each_pair's_order": {"agree": 1, "disagree": 0}}, "all methods": {"on_each_member's_sign": {"agree": 2, "disagree": 0}, "on_each_pair's_order": {"agree": 1, "disagree": 0}}, "HSE06-D3(BJ) against r²SCAN+rVV10": {"on_each_member's_sign": {"agree": 2, "disagree": 0}, "on_each_pair's_order": {"agree": 1, "disagree": 0}, "mean_difference": 0.085, "mean_absolute_difference_as_percent_of_the_mean_size": 17.2, "mean_absolute_difference_in_changes_between_members_as_percent_of_their_mean_size": 3.0}, "rev-vdW-DF2 against r²SCAN+rVV10": {"on_each_member's_sign": {"agree": 2, "disagree": 0}, "on_each_pair's_order": {"agree": 1, "disagree": 0}, "mean_difference": 0.025, "mean_absolute_difference_as_percent_of_the_mean_size": 5.1, "mean_absolute_difference_in_changes_between_members_as_percent_of_their_mean_size": 5.1}, "RPBE against r²SCAN+rVV10": {"on_each_member's_sign": {"agree": 2, "disagree": 0}, "on_each_pair's_order": {"agree": 1, "disagree": 0}, "mean_difference": 0.125, "mean_absolute_difference_as_percent_of_the_mean_size": 25.3, "mean_absolute_difference_in_changes_between_members_as_percent_of_their_mean_size": 7.1}}}]}